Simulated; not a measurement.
{"film": "amorphous In–Ga–Zn oxide (In:Ga:Zn = 2:3:1)", "defect": "an added water molecule", "series": "Water molecules in amorphous In–Ga–Zn oxide (In:Ga:Zn = 2:3:1), from site to site", "method": "Plane-wave PAW DFT in our DFT code, at the one k-point (¼, ¼, ¼) and at the film's own fixed lattice. r²SCAN found the structures, with the middle of a smooth cutoff at 330 eV in the searches and then at 540 eV. HSE06, DD-PBE0 and HISS are single points at those structures, at 510 eV. DD-PBE0 has 1/ε∞ = 0.282 of exact exchange, by the film's calculated ε∞, and HISS is a double range-separated hybrid. An even number of electrons was relaxed without spin, and then tested for a lower magnetic state in r²SCAN, but not in the hybrids. \"HSE06, relaxed\" is no single point, but has each structure converged again in HSE06. At each charge DFT relaxed starting structures about the site. Where a first round of those gave a form of the wanted sort, with an even number of electrons, a learned potential proposed more. The lowest form of that sort was taken, which needn't be the lowest in the cell. Where hops were searched, it then settled, step by step, into any lower minimum that it reaches with its charge kept, either over less than 0.2 eV or, if that minimum is no hop away, by a way no higher than its lowest hop. The film wasn't annealed about it. Only the neutral molecule was searched, whole or split into two hydroxyls. For those, each H in turn was also tried on every O within 6 Å of the chosen one, so they needn't be neighbours. The first starts lay within about 3.5 Å of the chosen O, and were followed wherever they relaxed to. No dispersion correction was added, which would lower a molecule's energy in the film. Its turning and rattling are treated as harmonic vibrations, which is crude in a wide void. A formation energy counts from the free molecule at rest. The edges are from a 2×2×2 mesh through Γ. Electrons that spread over more than a quarter of the atoms are the band's, and give no value. Atoms' charges and spins, lengths and harmonic wavenumbers are r²SCAN's, the last with all but the defect's own atoms held. A free energy adds the ideal gases, those atoms' modes and an O₂'s spin states, less the chosen O's three modes for each O of the film that those atoms include or replace, and no other change in the film's vibrations or edges. To see whether the glass itself had relaxed, each of r²SCAN's forms was undone and relaxed, which can miss a gain. A form one hop away wasn't, and may include one. It's the end of a hop that was recorded, and others may end lower. In, Ga and Zn count as bonded to O, F or N within 2.65, 2.35 and 2.5 Å, and to Cl within 0.35 more. Two anions are bonded within 2.1 Å, or 2.3 with Cl. A metal's count of O leaves out an added O₂. Its bond to O is broken or made if it passes that length by 0.15 Å on both sides. Coordinates are in Å from the middle of the defect's anions, or from the O that has most of a lone hole, as are a form's distances to the chosen site and to other forms. The film's change leaves out any atom that is added or taken out, with its bonds.", "film's_making": "The film is modelled by 8 cubic, periodic and stoichiometric cells of 174 atoms, with no surface and no hydrogen of their own. A learned potential cooled each from a melt, at 10 K/ps from 1,900 to 700 K, at no pressure. r²SCAN relaxed the cells to zero pressure, though a cube keeps a shear stress of about 1 GPa, and aged them: it put a vacancy (neutral, and +2) or a proton at each O, or a hydride beside each metal atom, relaxed, undid that and relaxed again, and kept any form that was over 0.04 eV lower with no O–O or metal–metal bond. A wider search can still find lower ones. A sputtered or ALD film isn't made so, and its structure may differ.", "known_errors": "At 30 sites of ten such defects in three compositions, r²SCAN's search was repeated with up to twice the starts and other random shakes. Of their 55 forms, 51 kept their energy within 0.05 eV. The other four differed by 0.3 to 0.5 eV (20 to 35% of r²SCAN's mean gap), two each way, so a search can miss a lower form. In cells four times as large, relaxed again in r²SCAN at the lower cutoff and with no new search, 55 formation energies moved by 0.13 eV, and 39 levels by 0.12 (root mean squares; both about 9% of that gap). Those of charged added O, of two holes and of two trapped electrons moved by up to 0.5. At the same structures, 16 r²SCAN levels differed in VASP by 0.04 eV, and 47 formation energies by 0.08 (root mean squares; 3 and 6% of that gap).", "lab_check": "No energy or level of this defect in an amorphous film was compared with a measurement, so those and their trends with composition are unchecked. In crystals, the enthalpies of making Zn(OH)₂, GaOOH and In(OH)₃ from their metals' oxides and water vapour were compared with measured ones, at 298 K and with r²SCAN's harmonic modes. HSE06's were 20% off (0.14 eV for each H₂O; a root mean square), within our bar of 0.2 eV, DD-PBE0's 19%, HISS's 18% and r²SCAN's 6%. HSE06's changes between metals were off by 97% of the measured changes (0.2 eV), which misses our bar of 50%, mostly as it binds GaOOH's water too weakly. The other hybrids' were about as far off, and r²SCAN's by 25%.", "cell": {"atoms": "In24 Ga36 Zn12 O102", "side_Å": 13.13, "film's_density_g/cm³": 5.81}, "site": "cell 6, site 112, an O that was chosen beside its cell's widest void", "cell's_gap_eV": {"r²SCAN": 1.62, "HSE06": 2.73, "DD-PBE0": 3.75, "HISS": 3.71, "HSE06, relaxed": 2.79}, "charges": [{"charge": "0", "starting_structures": "176", "it_is": "two hydroxyls", "its_anions": [{"atom": "O", "its_metals_(and_how_many_O_each_has)": "Ga at 1.93 Å (4 O), In at 2.21 Å (5 O)", "Bader_charge_e": -1.27}, {"atom": "O", "its_metals_(and_how_many_O_each_has)": "Zn at 2.04 Å (4 O), In at 2.19 Å (5 O)", "Bader_charge_e": -1.23}], "hydrogen": [{"nearest_O_Å": 0.965, "next_O_Å": 2.73, "between_those_O_Å": 3.17, "nearest_O's_metals": "Zn at 2.04 Å (4 O), In at 2.19 Å (5 O)", "other_H_Å": 5.221, "Bader_charge_e": 0.57}, {"nearest_O_Å": 0.989, "next_O_Å": 1.78, "between_those_O_Å": 2.72, "nearest_O's_metals": "Ga at 1.93 Å (4 O), In at 2.21 Å (5 O)", "other_H_Å": 5.221, "Bader_charge_e": 0.6}], "from_the_chosen_site_Å": 3.07, "film's_change": {"furthest_move": "Zn by 0.43 Å"}, "its_own_atoms'_wavenumbers_cm⁻¹": [3771, 3278, 1241, 748, 727, 656, 476, 385, 354, 326, 214, 182], "formation_energy_eV": {"r²SCAN": -1.81, "HSE06": -1.57, "DD-PBE0": -1.61, "HISS": -1.76, "HSE06, relaxed": -1.57}, "to_add_for_a_free_energy_eV": {"against": "0.01 bar of H₂O", "100 °C": 0.81}, "lowest_form_of_the_other_sort": {"it_is": "a whole molecule", "its_anions": [{"atom": "O", "its_metals_(and_how_many_O_each_has)": "In at 2.29 Å (5 O)", "Bader_charge_e": -1.24}], "hydrogen": [{"nearest_O_Å": 0.971, "next_O_Å": 2.33, "between_those_O_Å": 3.11, "nearest_O's_metals": "In at 2.29 Å (5 O)", "other_H_Å": 1.578, "Bader_charge_e": 0.61}, {"nearest_O_Å": 1.015, "next_O_Å": 1.61, "between_those_O_Å": 2.61, "nearest_O's_metals": "In at 2.29 Å (5 O)", "other_H_Å": 1.578, "Bader_charge_e": 0.64}], "from_the_chosen_site_Å": 3.68, "film's_change": {"furthest_move": "Zn by 0.78 Å", "move_over_0.5_Å": "1 Zn", "bonds_broken": "1 In–O", "bonds_made": "1 Zn–O"}, "atoms_within_3.5_Å_xyz": "O 0.00 0.00 0.00; H -0.87 0.38 0.19; H -0.18 -0.97 -0.26; In 1.01 1.08 -1.74; O -0.75 -2.39 -0.76; Zn 1.93 0.51 1.79; O 2.43 1.38 0.11; O -0.70 0.25 -2.74; O 0.15 0.53 2.88; Zn -1.59 -1.31 -2.16; O 2.32 -1.46 1.37; O -2.60 0.03 1.71; Ga -1.24 -0.73 2.76; O -0.46 -2.27 2.16", "its_own_atoms'_wavenumbers_cm⁻¹": [3674, 2776, 1646, 1048, 696, 556, 326, 261, 162], "formation_energy_eV": {"r²SCAN": -0.91, "HSE06": -0.58, "DD-PBE0": -0.61, "HISS": -0.68, "HSE06, relaxed": -0.58}, "to_add_for_a_free_energy_eV": {"against": "0.01 bar of H₂O", "100 °C": 0.83}}}], "two_hydroxyls_over_the_whole_molecule_eV": {"r²SCAN": -0.9, "HSE06": -0.98, "DD-PBE0": -1.0, "HISS": -1.07, "HSE06, relaxed": -0.99}, "note_on_the_runs": "A run of rough relaxations has up to four, with the time of all and the steps of the longest.", "run_times": ["rough r²SCAN relaxations of a search, in our DFT code, 48 runs (174 to 177 atoms): 66 to 3,157 s each on 4 vCPUs (AMD EPYC, Intel Xeon).", "relaxations with a learned potential, and not DFT (177 atoms): 12 s on one shared H100.", "r²SCAN relaxation and single point, in our DFT code, 3 runs (174 to 177 atoms): 164 to 288 s each on 8 vCPUs (AMD EPYC, Intel Xeon).", "single points in HSE06, DD-PBE0, HISS, with the search for lower states, in our DFT code, 3 runs (174 to 177 atoms): 43 to 59 s each on one H100.", "HSE06 relaxation and single point, in our DFT code, 3 runs (174 to 177 atoms): 28 to 30 s each on one H100.", "r²SCAN force constants by finite differences, in our DFT code, 3 runs (174 to 177 atoms): 253 to 1,610 s each on 8 vCPUs (AMD EPYC, Intel Xeon).", "the molecule H₂O in each method, with its modes, in our DFT code (3 atoms): 160 s on 8 vCPUs (AMD EPYC).", "single points in r²SCAN, HSE06, DD-PBE0, HISS, with the search for lower states, in our DFT code (174 atoms): 141 s on one H100.", "single points in HSE06, with the search for lower states, in our DFT code (174 atoms): 43 s on one H100."]}